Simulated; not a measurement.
{"step": "cyclo[CH2CH2CH2CH2CH]* → cyclo[CH2CH2CH2CHCH]* + H*", "face": "NiSi(111)", "about": "Part of a network of reactions for the thermal atomic layer deposition of NiSi on itself. The slab was cut from the crystal at rev-vdW-DF2's lattice (a = 5.156, b = 3.364, c = 5.600 Å), and is 8.2 Å thick, with its lowest 57% of atoms held and Ni and Si outermost. In rev-vdW-DF2 it had the lowest surface energy, by only 1 to 3%, of 39 endings of 9 low-index faces that aren't polar, each in its smallest cell, at chemical potentials midway between those of the film's equilibria with its two neighbouring solids. In rev-vdW-DF2's tests of this slab with Cl, CO and an adatom, a finer k-mesh than the energies' moved an energy of adsorption by up to 0.01 eV (0.8%), a wider cell (where the site was the same) by 0.009 eV (0.7%), and more held layers by 0.03 eV (2.3%), where the percentages are of those energies' mean size.", "method": "Plane-wave PAW DFT in our DFT code. rev-vdW-DF2 made the structures and vibrations, from starts that learned potentials proposed, and r²SCAN+rVV10, optB88-vdW and RPBE are single points on those structures. optB88-vdW is close kin to rev-vdW-DF2, so their agreement shows little, and RPBE has no dispersion, so it binds large fragments too weakly. A star marks what is adsorbed. Each fragment is alone in its cell on a clean face, where a film that grows is crowded and rough. Energies are electronic, with no zero-point energy unless they say so. The slab is Ni42Si48, with its lowest 51 atoms held, in a cell of 1.16 nm² by 25 Å, with a dipole correction. Its k-mesh is 2×2 shifted for structures and 3×3 shifted for energies, which are extrapolated from a Gaussian smearing of 0.2 eV. Each energy had a search for lower electronic states. rev-vdW-DF2's also tested for a magnet, and the other methods have spin only where it found one. Wavenumbers are with the slab held still, so by the reduced mass the stretch of a bond to one of its atoms is too low, by up to about half where that atom is much the lighter. Reactants and products are each at their lowest found, and apart, from runs that aren't among those timed here. Atoms count as bonded within 1.22 times the sum of their covalent radii plus 0.1 Å, and hollows of different stacking aren't told apart.", "search": "The learned potential PET-MAD began 18 scans and 40 guesses with the bonds half made, and refined the lowest, which it also tried at 24 other places. Another learned potential climbed from 32 copies of the lowest tops. DFT tried 3 of the lowest paths, and a lower one may exist. Moves between sites and conformers are taken to be faster than the step. One calculator jumped between all these structures, which is the likely cause of any warning on its trajectory's energy.", "known_errors": ["Against 15 barriers of small molecules on Ru, Rh, Ir and NiAl, derived from measurements (three are those of functionals that match molecular beams, one of them RPBE), the mean absolute error was 0.41 eV (46% of the mean size) in rev-vdW-DF2, 0.50 (55%) in r²SCAN+rVV10, 0.35 (39%) in optB88-vdW and 0.16 (18%) in RPBE. On average rev-vdW-DF2 put the 7 from the gas 0.56 eV (77%) too low, the 5 splittings on the surface 0.29 eV (31%) too low and the 3 recombinations 0.28 eV (22%) too high. In rev-vdW-DF2, 29 differences between them of over 0.2 eV (0.87 on average) were 58% off, and 86% had the right sign. So rev-vdW-DF2 missed our pass mark (0.2 eV and 25%, with differences under 50% off and 85% right in sign). RPBE met it. Trends between faces are barely tested. No measured case had a halogen, a precursor or a large ligand, or was on Mo or a silicide.", "A random 162 steps were searched again on PET-MAD alone, about three times as hard and from another seed. In rev-vdW-DF2 its top was over 0.1 eV lower (about 14% of a typical barrier) in 24, and that much higher in 11. Only 10 of the lower ones were converged saddles that lead to the products, and those were at most 0.5 eV lower.", "As a test of the program alone, VASP made r²SCAN+rVV10 single points on the same structures for 1099 steps of smaller fragments without spin. Its barriers differed from our DFT code's by a mean 0.004 eV (0.6% of their mean size), and by at most 0.03."], "outcome": "The top is a saddle that was converged on DFT's forces, with a negative curvature along its mode. DFT relaxations from its two sides gave the structures before and after it. Those could stop at 0.05 eV/Å, so either may be a shelf and no true minimum.", "top_above_the_reactants_eV": {"rev-vdW-DF2": 1.3, "r²SCAN+rVV10": 1.36, "optB88-vdW": 1.32, "RPBE": 1.47, "range": "0.17 eV, 12% of their mean size (0.06 eV without RPBE)"}, "reaction_energy_eV": {"rev-vdW-DF2": -0.24, "r²SCAN+rVV10": -0.36, "optB88-vdW": -0.23, "RPBE": -0.03, "range": "0.33 eV, 153% of their mean size (0.13 eV without RPBE)", "signs": "too near zero to tell"}, "rates": {"about": "By transition-state theory, at kT/h over the highest in free energy of the top and the two sides, with no tunnelling, diffusion or count of equivalent paths. Where two fragments meet, a constant is per site, and is to be multiplied by both coverages. The adsorbate's atoms vibrate harmonically on a rigid slab, with imaginary modes and those under 50 cm⁻¹ raised to that, which understates the entropy of what is loosely bound.", "°C": [200, 300, 400], "forward": {"rev-vdW-DF2_zero_point_change_to_the_top_eV": -0.18, "rev-vdW-DF2_prefactor_over_the_top_at_300_°C_per_s": "5.1e+12", "log10_rate_constant_per_s": {"rev-vdW-DF2": [0.7, 2.8, 4.4], "r²SCAN+rVV10": [0.0, 2.3, 3.9], "optB88-vdW": [0.5, 2.7, 4.3], "RPBE": [-1.1, 1.4, 3.1], "range": [1.8, 1.4, 1.3], "range_without_RPBE": [0.7, 0.5, 0.5]}}, "backward": {"rev-vdW-DF2_zero_point_change_to_the_top_eV": -0.07, "rev-vdW-DF2_prefactor_over_the_top_at_300_°C_per_s": "3.8e+13", "log10_rate_constant_per_s": {"rev-vdW-DF2": [-2.2, 0.6, 2.6], "r²SCAN+rVV10": [-4.1, -0.9, 1.3], "optB88-vdW": [-2.3, 0.5, 2.5], "RPBE": [-1.8, 1.0, 2.9], "range": [2.3, 1.9, 1.6], "range_without_RPBE": [1.9, 1.5, 1.3]}}}, "in_rev-vdW-DF2": {"apart": {"cyclo[CH2CH2CH2CH2CH]*": "C to 1 Si", "cyclo[CH2CH2CH2CHCH]*": "C to 1 Si (×2)", "H*": "H to 1 Si"}, "along_the_path": {"before": {"eV_against_the_top_on_the_structures_mesh": -1.29, "parting_C12–H14_Å": 1.1, "bonded": "C to 1 Si"}, "top": {"eV_against_the_top_on_the_structures_mesh": 0.0, "parting_C12–H14_Å": 1.99, "bonded": "C to 1 Si; H to 1 Si"}, "after": {"eV_against_the_top_on_the_structures_mesh": -0.15, "parting_C12–H14_Å": 2.88, "bonded": "H to 1 Si"}}, "at_the_top": {"bonds_to_the_slab_Å": {"C1–Si(s)": [2.1], "H14–Si(s)": [1.54]}, "own_bonds_Å": {"C1–C3": 1.54, "C3–C6": 1.53, "C6–C9": 1.54, "C1–C12": 1.42, "C9–C12": 1.5}, "bader_charge_e": -0.73, "bader_charges_e": {"C1": -0.4, "C3": 0.04, "C6": 0.04, "C9": 0.04, "C12": -0.03}, "work_function_eV": {"clean": 4.92, "with_it": 4.07}, "largest_move_of_a_slab_atom_Å": 0.29, "wavenumbers_cm-1": "403i 47 59 112 131 193 251 325 450 558 621 722 788 823 839 887 906 917 950 996 1004 1058 1096 1158 1193 1239 1250 1276 1307 1358 1402 1435 1445 1834 2868 2882 2917 2938 2969 2970 3012 3086", "structure_Å": "C1 0.00 0.00 2.03; H2 -0.93 -0.58 1.88; C3 1.11 -0.60 2.92; H4 1.71 -1.38 2.41; H5 0.65 -1.06 3.81; C6 1.93 0.63 3.31; H7 2.62 0.90 2.49; H8 2.54 0.48 4.22; C9 0.87 1.74 3.46; H10 1.25 2.76 3.33; H11 0.42 1.70 4.48; C12 -0.19 1.33 2.49; H13 -1.14 1.86 2.38; H14 0.22 2.82 1.23; Si(s) 0.61 -0.23 0.04; Si(s) 0.79 2.95 -0.19"}}, "run_times": ["a search for a fragment's poses with the learned potential PET-MAD (104 atoms): 799 s on 16 vCPUs (AMD EPYC).", "a search for a step's saddles with the learned potential PET-MAD (104 atoms): 644 s on 16 vCPUs (AMD EPYC).", "rev-vdW-DF2 search for a saddle and its ends in our DFT code, with the learned potential PET-MAD choosing the steps (104 atoms): 900 s on 16 vCPUs (AMD EPYC).", "rev-vdW-DF2 relaxation of a slab in our DFT code (90 atoms): 40 s on 16 vCPUs (AMD EPYC).", "rev-vdW-DF2 single point on a slab in our DFT code, with a search for lower electronic states, 3 runs (90 to 104 atoms): 27 to 342 s each on 16 vCPUs (AMD EPYC).", "r²SCAN+rVV10 single point on a slab in our DFT code, with a search for lower electronic states, 2 runs (90 to 104 atoms): 126 to 222 s each on 16 vCPUs (AMD EPYC).", "optB88-vdW single point on a slab in our DFT code, with a search for lower electronic states, 2 runs (90 to 104 atoms): 44 to 64 s each on 16 vCPUs (AMD EPYC).", "RPBE single point on a slab in our DFT code, with a search for lower electronic states, 2 runs (90 to 104 atoms): 29 to 64 s each on 16 vCPUs (AMD EPYC).", "searches for saddles and their ends with a learned potential, and not DFT (104 atoms): 17 s on one shared H100.", "rev-vdW-DF2 force constants of an adsorbate by finite differences in our DFT code, 3 runs (104 atoms): 497 to 674 s each on 16 vCPUs (AMD EPYC)."]}